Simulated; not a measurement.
{"formula": "Ti2NiGa3", "space_group": "Pmm2", "property": "optical response and colour of a metal", "method": {"name": "r²SCAN", "program": "dft", "known_error": "In our tests on 21 metals, its reflectance near 633 nm missed the measured one by 4 percentage points in the median, but by 19 to 28 in copper, TiN and AuAl₂, and in an earlier test by 38 in VN."}, "notes": ["The spectrum is that of independent particles, without local fields or spin–orbit coupling. The free electrons' damping isn't calculated, but taken as 0.1 eV. The transitions between bands are smeared by 0.1 eV, and their lifetimes, which would smooth peaks and dips, are left out.", "A reflectance is a flat surface's at normal incidence, and the colour is that of its mirror reflection in daylight. They and ε are means over polarisations. The film is free-standing and has that mean ε, and the sunlight is AM1.5G. The sphere is far smaller than the wavelength, and a value for a range is a mean over photon energy.", "The lowest plasmon is taken as the first energy at which ε₁ rises through zero with an ε₂ under 2, or under 5 if that zero is sharp. The strongest peak of energy loss can lie far higher. Over 8 eV ε₁ often grazes zero, so the plasmon can be many eV wide, and another zero could have counted. Its energy hasn't been tested against measurement."], "values": {"unscreened_plasma_energy_of_free_electrons_eV": 2.84, "least_unscreened_plasma_energy_over_polarisations_eV": 1.7, "polarisation_of_plasmon_and_onset": "along a", "lowest_plasmon_eV": 15.38, "interband_onset_eV": null, "reflectance_percent": {"450 nm": 47, "550 nm": 46, "633 nm": 48, "650 nm": 49}, "permittivity_at_633_nm": {"ε1": 3.5, "ε2": 17}, "interband_ε2": {"0.5 eV": 48, "0.75 eV": 51, "1 eV": 41, "1.25 eV": 33, "1.5 eV": 28, "2 eV": 17, "3 eV": 19, "5 eV": 14}, "colour_CIELAB": {"L*": 74, "a*": 2, "b*": 0, "C*": 2}, "sunlight_absorbed_by_an_opaque_piece_percent": 45, "daylight_through_a_10_nm_film_percent": 27, "width_of_hyperbolic_range_eV": 0.0, "absorption_of_a_small_sphere_in_water_um2_per_um3": {"400 to 700 nm": 12, "700 to 1350 nm": 4.9}, "mean_interband_ε2_from_800_to_2500_nm": 41}, "structure": {"cell": {"a": 2.921, "b": 4.165, "c": 7.194}, "sites": [["Ti", "1a", 0, 0, 0], ["Ti", "1b", 0, 0.5, 0.4931], ["Ni", "1c", 0.5, 0, 0.3256], ["Ga", "1c", 0.5, 0, 0.649], ["Ga", "1d", 0.5, 0.5, 0.1744], ["Ga", "1d", 0.5, 0.5, 0.8315]], "relaxed_in": "r²SCAN", "starting_structure": "a calculated one from the Alexandria database"}, "ground_state": {"method": "r²SCAN", "program": "dft", "energy_above_hull_meV_per_atom": 74, "magnetic_order": "none"}, "notes_on_the_results": {"notes": ["The free electrons' plasma energy is 2.84 eV (3.9 along a, 2.5 along b and 1.7 along c). The plasmon is given for light polarised along a, where the crystal conducts best. That polarisation's ε₁ first rises through zero at 1.26 eV, but with an ε₂ of 33 that is too damped to count as a plasmon. The lowest zero that is sharp, or has little loss, is the plasmon at 15.38 eV.", "Up to 8 eV, the mean ε₂ of the transitions between bands has local peaks of 51 at 0.7 eV and 18 at 4.7 eV. For light polarised along a, the ε₂ of the transitions between bands is already over 1 at 0.3 eV, the lowest energy that is looked at, so no onset is given. A clear window, in which it stays under 1 just above the plasmon, is looked for only where the plasmon lies under 5 eV.", "At 633 nm, by axis, ε is −1.4 + 18i along a, 4.6 + 16i along b and 7.4 + 16i along c. Depending on the polarisation, it reflects 54% along a, 46% along b and 45% along c, a contrast of 8 points by the unrounded values.", "The absorption of a small sphere of it in water has no strong, clear peak between 0.5 and 5 eV, but rises to 36 μm² per μm³ by 5 eV. The sphere's plasmon needs ε₁ near −3.5 and a small ε₂.", "From 0.3 eV, the lowest energy that is looked at, to 2.21 eV, ε₁ is negative for one polarisation and positive for another, and that is the widest of several such stretches. But to count as hyperbolic it has to be larger in size than ε₂ in both, and no such range is 0.05 eV wide. Within that stretch it comes nearest at 0.30 eV, where ε is −75 + 102i along a, −3.9 + 62i along b and 46 + 45i along c."]}, "run_times": {"this_property": ["r²SCAN single point with independent-particle optics (6 atoms, 720 k-points, 360-point k-mesh for the optics, 85 bands, k·p interpolation between the k-points): 67 s on 4 vCPUs (AMD EPYC)."]}}